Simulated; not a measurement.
{"formula": "SrCN2", "space_group": "R-3m", "property": "point defect", "of": {"defect": "Na on Sr's site"}, "method": {"name": "r²SCAN supercell at one k-point, searched from several starting structures in PBEsol, corrected for its size, and set against HSE06's band edges", "program": "VASP 6.6.1, with our DFT code for the band edges and the permittivity, and pydefect 0.10.1 for the correction", "known_error": "Twenty-four acceptors' levels were 0.26 eV from measured ones on average, and mostly too deep, and localised holes were up to 0.8 eV too deep; formation energies were 0.5 eV off for Schottky and Frenkel pairs, nearly all in halides, and a like calculation of neutral oxygen vacancies was 0.8 eV off."}, "notes": ["Charges from +1 to −1 were calculated, in a supercell of 48 atoms whose images lie 9.7 Å apart. There, at one mean-value k-point, away from Γ, VASP relaxed five defect structures with PBEsol, and then, with r²SCAN, the best at each charge that the defect held. A relaxation stops, often at its first step in the second functional, once it is predicted to gain under 4 meV more in the first or 8 meV in the second, and that gain is counted. One that runs out of steps may have up to 50 meV left. The size correction (after Kumagai and Oba) uses a static permittivity of 6.2 to 9.5 by axis.", "The remaining notes are on the crystal's structure and ground state.", "The gap in r²SCAN is typically 20 to 30% too narrow, by our tests."], "caution": "Some of these results are doubtful; see the notes after them.", "values": {"host_band_gap_eV": 4.38, "stable_charges": [0, -1], "further_charges_may_be_stable": true, "transition_levels": [{"charges": "0/-1", "above_valence_band_eV": 1.11, "below_conduction_band_eV": 3.27, "kind": "hole localised at the defect"}], "formation_energy_with_fermi_level_at_valence_band_top_eV": {"0": 2.41, "-1": 3.52}, "formation_energy_with_fermi_level_in_mid_gap_eV": 1.32, "growth_for_these_energies": {"favours_the_defect": "most", "chemical_potentials_from_elements_at_0_K_eV": {"Na": -0.42, "Sr": -1.87}, "in_equilibrium_with": ["elemental C", "N₂ gas at 1000 K and 1 bar", "solid Na₂CN₂ from the Materials Project"]}, "unpaired_electrons": {"0": 1, "-1": 0}, "capture_of_a_carrier": {"charge_before": 0, "captures": "electron", "zero_phonon_line_eV": 3.27, "relaxation_energy_eV": 0.81, "mean_phonon_energy_meV": 49, "huang_rhys_factor": 16.7, "classical_barrier_to_nonradiative_capture_eV": 1.87, "emission_peak_if_radiative_eV": 2.46, "emission_width_at_300_K_eV": 0.54}}, "structure": {"cell": {"a": 3.973, "c": 15.095}, "sites": [["Sr", "3a", 0, 0, 0], ["C", "3b", 0, 0, 0.5], ["N", "6c", 0, 0, 0.4185]], "relaxed_in": "r²SCAN", "starting_structure": "a measured one from the Crystallography Open Database"}, "ground_state": {"method": "r²SCAN", "program": "our DFT code", "energy_above_hull_meV_per_atom": 0, "magnetic_order": "none"}, "notes_on_the_results": {"notes": ["Aligned by the mean electrostatic potential, HSE06's valence-band top lies 0.50 eV below r²SCAN's, and its conduction-band bottom 0.33 eV above r²SCAN's, whose gap is 3.55 eV with the supercell's settings. Unless it is said below, a deep level stays put while those edges move, so its depth changes by that edge's shift.", "At the level (0/−1) the hole is localised on and around one N (one with 1 C, 1 Na and 2 Sr neighbours). Its energy is taken from the orbital that it empties, in the distorted cell with that orbital filled, since r²SCAN would spread it out, and moves with the valence-band top from r²SCAN to HSE06. It isn't known whether the defect can turn positive, since no starting structure put a second hole into the first one's distortion.", "At a charge of −1, it has 6 N at 2.67 Å, where Sr had 6 N at 2.63 Å. At a charge of 0 the defect has the localised hole. 46% of its orbital is on one N, with 42% on another N nearby. The first N's bond to C, of 1.23 Å, hardly changes, its 2 bonds to Sr, of 2.58 Å, lengthen by 0.10 Å, and its bond to Na, of 2.67 Å, lengthens by 0.37 Å. The N moves 0.21 Å relative to those neighbours.", "At a charge of 0 the defect can capture an electron from the conduction-band bottom, which frees 3.27 eV. The atoms then move, by 3.8 amu^½ Å in mass-weighted distance, and give 0.81 eV to phonons, so the emission peaks at 2.46 eV. Of that relaxation, 0.32 eV is the correction for the cell's size, mostly for the ions' polarisation beyond it. The motion and its forces are only those within the cell. By the forces that set off that motion, the phonons' mean energy is 49 meV, and so the Huang–Rhys factor is 17. That makes the band 0.47 eV wide at half its height in the cold, and 0.54 eV at 300 K. The two states' parabolas cross 1.9 eV up, which is the classical barrier to capture without light. Any error in HSE06's gap passes into these energies. Stiff modes rule the phonons' mean energy, so the Huang–Rhys factor is a lower bound. In our tests in GaN, this method's emission peaks were 0.15 to 0.9 eV too low.", "By this method a hole also traps itself in the perfect crystal, by 0.33 eV, so no more than the rest of its depth binds it to the defect.", "N₂ is taken as no richer than at 1000 K and 1 bar, and all else is at 0 K. With the Fermi level less than 0.87 eV below the conduction-band bottom its energy is below zero, so it would form until it had pushed the Fermi level back.", "Only the nearest neighbours are listed, so longer bonds may be left out. HSE06 often makes so wide a gap too narrow, by a few tenths of an eV or, in the widest, by over 2 eV, so levels may lie further from one edge or both than is given, and one just inside the true gap may be missed. The edges' error also passes into the formation energies of charged states, and of those with a shallow or localised carrier.", "Another form of this crystal is 1 meV per atom lower, so this one may be unstable to a distortion that this supercell can't hold."]}, "run_times": {"this_property": ["Our DFT code, r²SCAN single point (4 atoms, 196 k-points): 4 s on 4 vCPUs (AMD EPYC).", "Our DFT code, HSE06 single point with band energies (4 atoms, 108 k-points, bands at 2 k-points): 7 s on 16 vCPUs (AMD EPYC).", "Our DFT code, r²SCAN single point with band energies (4 atoms, 320 k-points, bands at 4 k-points): 6 s on 4 vCPUs (AMD EPYC).", "Our DFT code, r²SCAN DFPT Γ-point phonons, permittivity and Born charges with their ground state (4 atoms, 196 k-points, further k-points of its own for the field's response): 16 s on 4 vCPUs (AMD EPYC).", "pydefect, finite-size charge corrections, 7 runs: 2 to 5 s each on 4 vCPUs (AMD EPYC), summing to 25 s.", "Its runs, timed or not, include those on the perfect crystal, and any on an element, but not those behind its hull of competing phases."]}}